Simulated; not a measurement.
{"formula": "La2GaN3", "space_group": "C2/c", "property": "point defect", "of": {"defect": "interstitial H"}, "method": {"name": "HSE06 supercell at one k-point, with the atoms held where r²SCAN left them after a search in PBEsol, and corrected for its size", "program": "VASP 6.6.1, with our DFT code for the band gap and the permittivities, and pydefect 0.10.1 for the correction", "known_error": "Hydrogen's levels were 0.09 eV from measured ones on average in eight semiconductors."}, "notes": ["Charges from +1 to −1 were calculated, in a supercell of 72 atoms whose images lie 10.2 Å apart. There, at one mean-value k-point, away from Γ, VASP relaxed eleven defect structures with PBEsol, and then, with r²SCAN, the best at each charge that the defect held. A relaxation stops, often at its first step in the second functional, once it is predicted to gain under 4 meV more in the first or 8 meV in the second, and that gain is counted. One that runs out of steps may have up to 50 meV left. The size correction (after Kumagai and Oba) uses a static permittivity of 35 to 42 by axis.", "Only its likeliest places were calculated, so a lower one may have been missed. Only the nearest neighbours are listed, so longer bonds may be left out.", "The remaining notes are on the crystal's structure and ground state.", "The gap in r²SCAN is typically 20 to 30% too narrow, by our tests."], "caution": "Some of these results are doubtful; see the notes after them.", "structure": {"cell": {"a": 5.714, "b": 10.932, "c": 11.993, "beta": 93.48}, "sites": [["La", "8f", 0.2391, 0.1053, 0.4252], ["La", "8f", 0.2395, 0.2068, 0.8491], ["Ga", "8f", 0.2308, 0.4985, 0.3372], ["N", "4e", 0, 0.5982, 0.25], ["N", "4e", 0, 0.9926, 0.25], ["N", "8f", 0.1741, 0.3229, 0.3703], ["N", "8f", 0.2176, 0.1005, 0.0286]], "relaxed_in": "r²SCAN", "starting_structure": "a calculated one from the Materials Project"}, "values": {"host_band_gap_eV": 2.63, "stable_charges": null, "transition_levels": [{"charges": "+1/-1", "above_valence_band_eV": null, "below_conduction_band_eV": null}]}, "ground_state": {"method": "r²SCAN", "program": "our DFT code", "energy_above_hull_meV_per_atom": 0, "magnetic_order": "none"}, "notes_on_the_results": {"notes": ["VASP then ran HSE06 on two of the defect's structures and on the perfect cell, with the atoms held. Those are the states that were stable in r²SCAN or might become so, and the hybrid hasn't tested any other charge. The valence-band top is the perfect cell's highest level, moved by r²SCAN's step from its k-point to the true top, and the gap of 2.6 eV is HSE06's by our DFT code.", "As the Fermi level rises through the gap, the defect's charge seems to go from +1 to −1. (+1/−1) isn't settled: at a charge of 0, the search for a trapped electron found only one that has at most a quarter of its orbital on any one atom, and whose depth this method can't give. Whatever that state's energy, the charges +1 and −1 cross 1.84 eV above the valence-band top and 0.78 eV below the conduction-band bottom, so the donor level is at least that deep. The charge of −1 may not be stable at all, since the state at a charge of 0 may lie lower.", "Counting from the valence-band top, the study from r²SCAN's energies, in the same gap, has (+1/−1) unsettled at 1.80 eV.", "At a charge of +1, it has 1 N at 1.03 Å. At a charge of −1, it has 4 La at 2.34 to 2.46 Å, 3 N at 2.43 to 2.52 Å and 2 Ga at 2.68 Å.", "Much of the conduction-band bottom lies on La, whose 4f levels r²SCAN misplaces, so the defect's levels are less sure than usual.", "HSE06 often makes so wide a gap too narrow, by a few tenths of an eV or, in the widest, by over 2 eV, so levels may lie further from one edge or both than is given, and one just inside the true gap may be missed."]}, "run_times": {"this_property": ["Our DFT code, r²SCAN single point (24 atoms, 30 k-points): 16 s on 4 vCPUs (AMD EPYC).", "Our DFT code, HSE06 single point with band energies (24 atoms, 30 k-points, bands at 3 k-points): 4.5 min on 16 vCPUs (AMD EPYC).", "Our DFT code, r²SCAN single point with band energies (24 atoms, 75 k-points, bands at 4 k-points): 12 s on 16 vCPUs (AMD EPYC).", "Our DFT code, r²SCAN DFPT Γ-point phonons, permittivity and Born charges with their ground state (24 atoms, 48 k-points, further k-points of its own for the field's response): 1.7 min on 16 vCPUs (AMD EPYC).", "pydefect, finite-size charge corrections, 20 runs: 2 to 5 s each on 4 vCPUs (AMD EPYC), summing to 57 s.", "Its runs, timed or not, include those on the perfect crystal, and the semilocal search for the defect's structures."]}}